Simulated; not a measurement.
{"formula": "Ni2Rh5Pt", "space_group": "I4/mmm", "property": "magnetic ground state among collinear orders", "method": {"name": "r²SCAN", "program": "dft", "known_error": "On metals of V to Ni other than oxides and halides in our tests, it told rightly whether a magnet has a net moment or is an antiferromagnet in 82 of 96, made strong magnets' net moments 14% too large on average, and gave moments to 13 of 22 that have no magnetic order. Its competing phases and elements may have used any of our builds. Put on one zero, their energies agreed within 0.13 meV per atom in nine of ten, but about one magnetic run in fifty ended in another state."}, "notes": ["The moments are spins alone, and a site's is that within a sphere whose radius is about 0.4 of its atom's shortest bond.", "A label such as Rh1 counts that element's sites, in the structure's order.", "The values with spin–orbit coupling rest on a further run, with no atom moved and the spins started along c. All the others leave it out.", "Moments that are too large can reverse the polarisation's sign, as they do in iron.", "In our tests r²SCAN made most magnetic metals' net moments too large, a few by over half. A weak moment can be several times too large, and even a large one may not be real."], "caution": "Some of these results are doubtful; see the notes after them.", "structure": {"cell": {"a": 5.312, "c": 7.563}, "sites": [["Ni", "4c", 0, 0.5, 0], ["Rh", "2a", 0, 0, 0], ["Rh", "8f", 0.25, 0.25, 0.25], ["Pt", "2b", 0, 0, 0.5]], "relaxed_in": "r²SCAN", "starting_structure": "a calculated one from the Alexandria database"}, "values": {"magnetic_order": "ferromagnetic", "kind_of_order_is_decided_in_this_method": true, "net_moment_μB_per_formula_unit": 5.04, "magnetisation_T": 0.55, "site_moments_μB": {"Ni": 1.04, "Rh1": 0.62, "Rh2": 0.58, "Pt": 0.26}, "spin_polarisation_at_fermi_level_percent": -34, "with_spin_orbit": {"sizes_of_spin_moments_μB": {"Ni": 1.01, "Rh": 0.52, "Pt": 0.21}, "net_spin_moment_μB_per_formula_unit": 4.58}, "without_it_on_the_same_k_points": {"sizes_of_spin_moments_μB": {"Ni": 1.02, "Rh": 0.52, "Pt": 0.21}, "net_spin_moment_μB_per_formula_unit": 4.57}, "list_of_orders": [{"order": "parallel spins", "energy_meV_per_magnetic_atom": 0}, {"order": "spins opposed in all of the Ni–Ni pairs at 3.76 Å and all at 3.78 Å (no moment on Rh)", "energy_meV_per_magnetic_atom": 48}, {"order": "spins opposed in half of the Ni–Ni pairs at 3.76 Å and none at 3.78 Å (0.2 μB on only 2/5 of the Rh)", "energy_meV_per_magnetic_atom": 53}, {"order": "spins opposed in none of the Ni–Ni pairs at 3.76 Å and all at 3.78 Å (0.3 μB on only 1/5 of the Rh)", "energy_meV_per_magnetic_atom": 55}]}, "ground_state": {"method": "r²SCAN", "program": "dft", "energy_above_hull_meV_per_atom": 34}, "notes_on_the_results": {"notes": ["By their coarse meshes of k-points, the list's energies can be several meV off.", "The polarisation is averaged over about 0.1 eV, and is negative since it favours the minority spin.", "This is the lowest state found from 14 collinear starts. The list's distances and energies, per Ni or Rh atom, are from rougher runs with fewer k-points, on the structure relaxed from parallel spins. With the two compared states relaxed and with the full k-points, the best other state lies 43 meV per Ni or Rh atom higher. The list leaves out the state without moments, which lies at +81."]}}